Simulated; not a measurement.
{"formula": "ZrCuAuIn", "space_group": "F-43m", "property": "Bader charges", "method": {"name": "r²SCAN, with Bader's analysis of the density", "program": "our DFT code", "known_error": "In our tests on over 100 crystals, our DFT code's and VASP's mean charges of an element differed by 0.01 e in the median, and by about 0.3 e at most, in perchlorates, where our DFT code's match a calculation with all the electrons."}, "notes": ["A Bader charge is not an oxidation state: in a salt it's usually smaller, and in an alloy it also counts how the atoms share the space.", "Our own script averages the atoms' charges, and gives any maximum of the density on a bond between two like atoms of a non-metal or metalloid to those atoms.", "Electrons between the atoms, as in an electride, count as an atom's unless the density has a maximum there.", "The values leave out spin–orbit coupling."], "values": {"mean_charges_e": {"Zr": 1.61, "Cu": -0.53, "Au": -1.35, "In": 0.27}, "mean_basin_volumes_Å3": {"Zr": 14.3, "Cu": 16.2, "Au": 23.2, "In": 18.2}}, "structure": {"cell": {"a": 6.603}, "sites": [["Zr", "4a", 0, 0, 0], ["Cu", "4c", 0.25, 0.25, 0.25], ["Au", "4d", 0.75, 0.75, 0.75], ["In", "4b", 0.5, 0.5, 0.5]], "relaxed_in": "r²SCAN", "starting_structure": "a calculated one from the Open Quantum Materials Database"}, "ground_state": {"method": "r²SCAN", "program": "our DFT code", "energy_above_hull_meV_per_atom": 88, "magnetic_order": "none"}, "run_times": {"this_property": ["Our DFT code, r²SCAN single point with Bader charges (4 atoms, 14×14×14 k-mesh): 18 s on 4 vCPUs (Intel Xeon)."]}}